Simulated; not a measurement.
{"formula": "Cs2Pd4U6S17", "space_group": "P4/mnc", "property": "Bader charges", "method": {"name": "r²SCAN, with Bader's analysis of the density", "program": "our DFT code", "known_error": "In our tests on over 100 crystals, our DFT code's and VASP's mean charges of an element differed by 0.01 e in the median, and by about 0.3 e at most, in perchlorates, where our DFT code's match a calculation with all the electrons."}, "notes": ["Sites are numbered by element in the order of the structure's list, and are given only where an element's atoms differ by 0.05 e or more.", "A Bader charge is not an oxidation state: in a salt it's usually smaller, and in an alloy it also counts how the atoms share the space.", "Our own script averages the atoms' charges, and gives any maximum of the density on a bond between two like atoms of a non-metal or metalloid to those atoms.", "The values leave out spin–orbit coupling.", "The remaining notes are on the crystal's structure and ground state.", "A partly filled 5f shell has several states in r²SCAN, and a calculation can end in one that is up to 0.1 eV per atom above the lowest, with another gap and another ranking of the magnetic orders.", "The ground state's moments on uranium are the spins alone, without the orbital moments that spin–orbit coupling brings. The real moments on uranium, and their order, may be quite different, or they may vanish.", "r²SCAN puts the filled 5f levels of uranium too high and the empty ones too low, so the real gap may be much wider than r²SCAN's.", "r²SCAN can choose the wrong magnetic order, or give one to a crystal that really has none."], "caution": "The crystal's structure or ground state is in some doubt; see the notes after the results.", "values": {"mean_charges_e": {"Cs": 0.84, "Pd": 0.26, "U": 2.12, "S": -0.91}, "charges_of_unlike_sites_e": {"U1": 2.17, "U2": 2.1, "S1": -1.14, "S2": -0.86, "S3": -0.93}, "mean_basin_volumes_Å3": {"Cs": 35.6, "Pd": 18.9, "U": 18.9, "S": 26.0}}, "structure": {"cell": {"a": 10.49, "c": 12.917}, "sites": [["Cs", "4e", 0, 0, 0.287], ["Pd", "8h", 0.1426, 0.4311, 0], ["U", "4d", 0, 0.5, 0.25], ["U", "8h", 0.1177, 0.7596, 0], ["S", "2a", 0, 0, 0], ["S", "16i", 0.0772, 0.7015, 0.3708], ["S", "16i", 0.0919, 0.2788, 0.1294]], "relaxed_in": "r²SCAN", "starting_structure": "a calculated one from the Materials Project"}, "ground_state": {"method": "r²SCAN", "program": "our DFT code", "energy_above_hull_meV_per_atom": 0, "magnetic_order": "ferromagnetic"}, "notes_on_the_results": {"notes": ["The remaining notes are on the crystal's structure and ground state.", "The ground state's band edges weren't searched for again with spin–orbit coupling, so its gap with that may be too wide."]}, "run_times": {"this_property": ["Our DFT code, r²SCAN single point with Bader charges (58 atoms, 36 k-points, spin-polarised): 7.7 min on 16 vCPUs (AMD EPYC)."]}}